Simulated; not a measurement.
{"formula": "Li2CdSn", "space_group": "Fm-3m", "property": "phonon-limited electrical resistivity", "method": {"name": "Harmonic phonons and their coupling to the electrons by linear response in PBEsol, with spin–orbit coupling, and then the Boltzmann equation, whose result our own script scales to the converged plasma energy", "program": "dft", "known_error": "In our tests on 16 heavy metals it gave 0.6 to 1.3 times the measured resistivities, and typically 0.85 times."}, "notes": ["The mesh of phonons stands for a supercell 14 Å wide. The electrons' smearing of 0.4 eV, with which the phonons were calculated, can hide a weak charge-density wave. For the sums over the Fermi surface, the phonons and their coupling were interpolated onto a much denser mesh.", "The wire is a square one along an edge of the cubic cell, whose walls scatter every electron diffusely. Wires in other directions may differ: in our two tests on cubic metals, they gave up to 7% more in NiAl, and about twice as much in ReO₃.", "In our tests on 19 superconductors, which were without spin–orbit coupling, λ in PBEsol missed the value inferred from experiment by a factor of 1.4 on average.", "It's in PBEsol since we don't run r²SCAN's linear response with spin–orbit coupling.", "The remaining notes are on the crystal's structure and ground state.", "A real form can lie above another if it is made at high pressure or temperature. DFT can also misrank two forms, as r²SCAN puts rutile above anatase, and hcp Co above bcc."], "caution": "Some of these results are doubtful; see the notes after them.", "values": {"resistivity_300K_microohm_cm": 20, "resistivity_rise_300K_percent_per_K": 0.35, "resistivity_77K_microohm_cm": 4.3, "resistivity_of_8nm_wire_along_best_of_three_axes_300K_microohm_cm": 30, "current_weighted_mean_free_path_300K_nm": 6.7, "drude_lifetime_300K_fs": 5.9, "electronic_thermal_conductivity_by_wiedemann_franz_300K_W_per_m_K": 37, "plasma_energy_eV": 6.5, "root_mean_square_fermi_speed_1e6_m_per_s": 1.01, "states_of_both_spins_at_fermi_level_per_eV_per_atom": 0.28, "electron_phonon_coupling_lambda": 0.68, "transport_electron_phonon_coupling": 0.73, "phonon_energy_below_which_half_of_the_transport_coupling_lies_meV": 6.6, "phonon_energy_below_which_half_of_the_resistivity_at_77K_lies_meV": 6.0}, "structure": {"cell": {"a": 6.677}, "sites": [["Li", "8c", 0.25, 0.25, 0.25], ["Cd", "4a", 0, 0, 0], ["Sn", "4b", 0.5, 0.5, 0.5]], "relaxed_in": "r²SCAN", "starting_structure": "a calculated one from the Materials Project"}, "ground_state": {"method": "r²SCAN", "program": "dft", "energy_above_hull_meV_per_atom": 39, "magnetic_order": "none"}, "notes_on_the_results": {"notes": ["The values aren't for the structure given, but for the one to which it relaxes again in PBEsol without spin–orbit coupling, where its volume is 2.9% smaller.", "In μΩ cm, the resistivity is 1207 times the transport coupling, λ_tr, over the square of the plasma energy in eV, times 0.98 for how fully 300 K excites the phonons, and times 0.96 for the rest: the current favours the states that scatter least, and the bands change within kT of the Fermi level. The rise with temperature and the value at 77 K are by Ziman's formula, which at 77 K lay 10 to 80% above the full Boltzmann equation in our tests.", "The mean free path isn't scaled to the converged plasma energy, and its convergence with the mesh for the Fermi surface wasn't checked. With an eighth of the points on the mesh for the Fermi surface, the resistivity comes out within 1%, and the wire's differs by under 1%. The full mesh's density of states is within 3% of the converged one. The phonons' own mesh wasn't refined. The phonons were calculated directly at none of the wavevectors that would double the primitive cell, so an instability there could be missed.", "The remaining notes are on the crystal's structure and ground state.", "The crystal lies 39 meV per atom above another structure of this formula, one built by analogy with a form of Li₂ZnSn, in space group F-43m."]}, "run_times": {"this_property": ["PBEsol single point (4 atoms, 5×5×5 k-mesh): 4 s on 4 vCPUs (Intel Xeon).", "PBEsol relaxation, 2 runs (4 atoms): 7 s (8×8×8 k-mesh, 5 steps) and 12 s (14×14×14 k-mesh, 4 steps) on 4 vCPUs (Intel Xeon).", "PBEsol+SOC DFPT electron–phonon coupling with its ground state, Boltzmann resistivity and Eliashberg equations (4 atoms, 9×9×9 k-mesh, 3×3×3 q-mesh, 26×26×26 fine k- and q-mesh): 12 min on 60 vCPUs (Intel Xeon).", "Together these used 12 vCPU-hours."]}}